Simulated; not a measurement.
{"formula": "Zn4MnS5", "space_group": "P3m1", "property": "lattice thermal conductivity", "of": {"temperature_K": 300}, "method": {"name": "the phonons' Boltzmann equation with three-phonon, four-phonon and isotope scattering but none by spins, and wave-like tunnelling between branches, on forces from r²SCAN", "program": "The DFT code, phono3py 4.13 and FourPhonon 1.3, with our own scripts for the force constants", "known_error": "In our test of r²SCAN near 300 K on 44 crystals that are bonded in three dimensions, it lay typically 13% above single crystals' measured values and 50% above polycrystals', and one in ten was off by a factor of 2. None of those was a metal or a magnet, or held hydrogen."}, "notes": ["The conductivity is a mean over directions, for the perfect lattice as it is at 0 K, whether or not that survives to this temperature.", "The force constants were fitted to the forces in 36 randomly displaced supercells, with Born charges found by perturbation theory with PBEsol+U, on the crystal as relaxed in that, with a U of 3.9 eV on Mn.", "The strongest bonds set the cubic forces' share, which says little of a loosely held atom.", "The carriers' medians are weighted by the heat that each mode carries, and that of the free path needn't be the product of the other two. These medians follow whichever modes still carry the heat, so more scattering can raise them.", "Branches are counted from the lowest at each wavevector.", "The phonons' mesh has 363 wavevectors, and a listed mode's share of the heat is that of all its equivalent wavevectors together. The modes nearest Γ also stand for the longer waves that the mesh misses, so their shares, and those of the lowest frequencies, depend on the mesh. The four-phonon rates are sampled at random, so the lifetime and share of a mode that is scattered mostly that way can be far off.", "Tunnelling between branches is in the conductivity, and is left out of the shares of the heat and of the medians.", "This cell is nearly made up of copies of a smaller one, whose branches it folds together, so tunnelling's share isn't settled. In our test, on structures that a learned potential relaxed and with its forces, practically pure MgO, Si and AlN in cells of 16 to 64 atoms got 11 to 25% less conductivity than in their own cells, and up to 22% of it counted as tunnelling, against under 1%.", "The crystal is taken as perfectly ordered, and any mixing of its elements on one kind of site, as in a solid solution, would usually lower the conductivity, and greatly if their masses differ widely.", "An element's sites are numbered in the order in which the structure lists them.", "The heat capacity and the diffusivity too are the vibrations' alone.", "Wavevectors q are in the reciprocal axes of the conventional cell.", "The remaining notes are on the crystal's structure and ground state.", "A non-collinear magnetic order, of which none was calculated, may be lower.", "r²SCAN can choose the wrong magnetic order, or give one to a crystal that really has none."], "caution": "Some of these results are doubtful; see the notes after them.", "values": {"conductivity_W_per_m_K": 19, "conductivity_by_axis_W_per_m_K": {"a": 22, "b": 22, "c": 14}, "isotopically_pure_conductivity_W_per_m_K": 20, "conductivity_in_100_nm_grains_W_per_m_K": 7.0, "conductivity_by_axis_within_one_100_nm_grain_W_per_m_K": {"a": 8.1, "b": 8.1, "c": 4.8}, "frequency_below_which_heat_is_carried_in_100_nm_grains_cm-1": {"50%": 70, "90%": 140}, "percent_of_heat_by_the_lowest_three_branches_in_100_nm_grains": 21, "lattice_thermal_diffusivity_mm2_per_s": 10, "isochoric_heat_capacity_MJ_per_m3_K": 1.88, "heat_carriers": {"median_free_path_nm": 270, "median_speed_km_per_s": 2.5, "median_lifetime_ps": 96, "percent_of_heat_capacity_that_carries_half_the_heat": 0.69}, "frequency_below_which_heat_is_carried_cm-1": {"50%": 50, "90%": 103}, "percent_of_heat_by_frequency_cm-1": {"0 to 40": 27, "40 to 60": 41, "60 to 80": 14, "80 to 100": 7, "100 to 120": 3, "120 to 140": 3, "over 140": 4}, "percent_of_heat_by_branch": {"1": 12, "2": 14, "3": 7, "4": 8, "5": 5, "6": 4, "7 to 60": 50}, "modes_that_carry_the_most_heat": [{"branch": 7, "at": "q = (1/11, 0, 0)", "equivalent_wavevectors": 6, "frequency_cm-1": 49, "speed_km_per_s": 5.1, "lifetime_ps": 150, "percent_of_heat": 8.2}, {"branch": 8, "at": "q = (0, 1/11, 1/3)", "equivalent_wavevectors": 6, "frequency_cm-1": 52, "speed_km_per_s": 4.7, "lifetime_ps": 120, "percent_of_heat": 4.7}, {"branch": 8, "at": "q = (1/11, 0, 1/3)", "equivalent_wavevectors": 6, "frequency_cm-1": 53, "speed_km_per_s": 4.9, "lifetime_ps": 85, "percent_of_heat": 3.8}, {"branch": 1, "at": "q = (1/11, 0, 0)", "equivalent_wavevectors": 6, "frequency_cm-1": 23, "speed_km_per_s": 2.5, "lifetime_ps": 220, "percent_of_heat": 3.1}, {"branch": 2, "at": "q = (1/11, 0, 0)", "equivalent_wavevectors": 6, "frequency_cm-1": 24, "speed_km_per_s": 2.4, "lifetime_ps": 230, "percent_of_heat": 2.9}, {"branch": 2, "at": "q = (0, 1/11, 1/3)", "equivalent_wavevectors": 6, "frequency_cm-1": 26, "speed_km_per_s": 2.6, "lifetime_ps": 220, "percent_of_heat": 2.8}, {"branch": 2, "at": "q = (1/11, 0, 1/3)", "equivalent_wavevectors": 6, "frequency_cm-1": 25, "speed_km_per_s": 2.6, "lifetime_ps": 210, "percent_of_heat": 2.7}, {"branch": 1, "at": "q = (1/11, 0, 1/3)", "equivalent_wavevectors": 6, "frequency_cm-1": 25, "speed_km_per_s": 2.4, "lifetime_ps": 210, "percent_of_heat": 2.2}], "heat_capacity_weighted_anharmonic_linewidth_percent_of_frequency": 1.8, "cubic_forces_at_classical_thermal_displacements_percent_of_harmonic": 21, "four_phonon_percent_of_heat_carrying_phonons_scattering": 28, "tunnelling_percent_of_conductivity": null}, "structure": {"cell": {"a": 3.822, "c": 31.553}, "sites": [["Zn", "1a", 0, 0, 0], ["Zn", "1a", 0, 0, 0.1974], ["Zn", "1a", 0, 0, 0.3948], ["Zn", "1a", 0, 0, 0.5922], ["Zn", "1a", 0, 0, 0.7961], ["Zn", "1b", "1/3", "2/3", 0.0987], ["Zn", "1b", "1/3", "2/3", 0.2961], ["Zn", "1b", "1/3", "2/3", 0.4936], ["Mn", "1b", "1/3", "2/3", 0.6946], ["Mn", "1b", "1/3", "2/3", 0.8984], ["S", "1a", 0, 0, 0.0741], ["S", "1a", 0, 0, 0.2715], ["S", "1a", 0, 0, 0.469], ["S", "1a", 0, 0, 0.6663], ["S", "1a", 0, 0, 0.8702], ["S", "1b", "1/3", "2/3", 0.1728], ["S", "1b", "1/3", "2/3", 0.3702], ["S", "1b", "1/3", "2/3", 0.5677], ["S", "1b", "1/3", "2/3", 0.7711], ["S", "1b", "1/3", "2/3", 0.975]], "relaxed_in": "r²SCAN", "starting_structure": "a calculated one from the Materials Project"}, "ground_state": {"method": "r²SCAN", "program": "dft", "energy_above_hull_meV_per_atom": 9, "magnetic_order": "antiferromagnetic"}, "notes_on_the_results": {"notes": ["The forces are those of the antiferromagnetic state that was calculated, at 0 K. Its spins then have less symmetry than the crystal, so the fit averages the force constants over their domains, and misses the harmonic forces by 1.8%. Heat that the spins carry is left out, and so is their scattering of phonons. That scattering would lower the lattice's part, above all where the spins are disordered. In our test at 300 K, MnF₂, MnO and MnTe, and NiO and Fe₂O₃ with a U, came out at 0.7 to 1.4 times their measured conductivities, but Cr₂O₃ at 3.4 times.", "The conductivity would be 48% higher without four-phonon scattering, and unchanged in the relaxation-time approximation.", "Our own correction for the longest sound waves, which phono3py's mesh samples poorly, gives 14% of the conductivity.", "The grains' walls are taken to scatter every phonon. The conductivity in grains includes 0.25 W/(m K) of tunnelling, which was calculated again with the walls' scattering added to the modes' widths. The values by axis within one grain include tunnelling.", "By the fitted force constants, the lowest optical mode at Γ is 25 cm⁻¹, moving the atoms mostly perpendicular to c, with 58% of its kinetic energy on Zn (13% on Zn6 and 13% on Zn4) and 33% on S; and the lowest mode of the waves that double the cell, at A, is 12 cm⁻¹, moving the atoms mostly perpendicular to c, with 64% of its kinetic energy on Zn (12% on Zn7 and 12% on Zn3) and 33% on S. Under 40 cm⁻¹ the fit can be off by tens of cm⁻¹, and can hide a weak instability. A mode can be low because its atoms are heavy, so these shares needn't show which atom is held most loosely.", "In its harmonic spectrum, by frozen waves, a mode at Γ or on the zone's boundary is too soft, beside the calculation's noise, to be sure of its frequency or that it's real.", "The remaining notes are on the crystal's structure and ground state.", "In its magnetic order, a distortion strains the crystal by up to 0.2% and shifts atoms by up to 0.02 Å, which is averaged out in the structure that is given.", "Without a U, the gap in r²SCAN of a compound with moments on an open d shell can be several times too narrow."]}, "run_times": {"this_property": ["Drawing of randomly displaced supercells: 3 s on 4 vCPUs (AMD EPYC).", "r²SCAN single point, 40 runs (spin-polarised): from 56 s (120 atoms, 5 k-points) to 4.7 min (200 atoms, 8 k-points) on 16 vCPUs, summing to 81 min.", "PBEsol+U single point, 2 runs (40 atoms, spin-polarised): 15 s (18 k-points) and 26 s (48 k-points) on 16 vCPUs (AMD EPYC).", "PBEsol+U relaxation (40 atoms, 18 k-points, spin-polarised, 5 steps): 45 s on 16 vCPUs (AMD EPYC).", "PBEsol+U single point with band energies, 2 runs (40 atoms, 48 k-points, spin-polarised): 41 s (bands at 11 k-points) and 82 s (bands at 37 k-points) on 16 vCPUs (AMD EPYC).", "PBEsol+U DFPT permittivity and Born charges with their ground state (40 atoms, 24 k-points, further k-points of its own for the field's response, spin-polarised): 4.1 min on 16 vCPUs (AMD EPYC).", "phono3py and FourPhonon, phonon Boltzmann transport with three-phonon scattering and randomly sampled four-phonon processes, after a fit of force constants to given forces (20 atoms, 363 three-phonon q-points): 5.5 min on 16 vCPUs (Intel Xeon).", "Together these used 25 vCPU-hours."]}}